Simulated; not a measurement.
{"formula": "C5H6ClCrNO3", "space_group": "Cc", "property": "Bader charges", "method": {"name": "r²SCAN+rVV10, with Bader's analysis of the density", "program": "our DFT code", "known_error": "In our tests on over 100 crystals, our DFT code's and VASP's mean charges of an element differed by 0.01 e in the median, and by about 0.3 e at most, in perchlorates, where our DFT code's match a calculation with all the electrons."}, "notes": ["Sites are numbered by element in the order of the structure's list, and are given only where an element's atoms differ by 0.05 e or more.", "A Bader charge is not an oxidation state: in a salt it's usually smaller, and in an alloy it also counts how the atoms share the space.", "Our own script averages the atoms' charges, and gives any maximum of the density on a bond between two like atoms of a non-metal or metalloid to those atoms.", "The remaining notes are on the crystal's structure and ground state.", "In a crystal of molecules, the gap in r²SCAN+rVV10 was typically 35 to 45% narrower than by G₀W₀ in our tests."], "values": {"mean_charges_e": {"N": -1.36, "H": 0.21, "Cr": 2.09, "C": 0.2, "O": -0.81, "Cl": -0.54}, "charges_of_unlike_sites_e": {"H1": 0.54, "H2": 0.16, "H3": 0.13, "H4": 0.13, "H5": 0.16, "H6": 0.14, "C1": 0.5, "C2": 0.02, "C3": -0.02, "C4": 0.47, "C5": 0.02, "O1": -0.85, "O2": -0.79, "O3": -0.8}, "mean_basin_volumes_Å3": {"N": 12.8, "H": 5.0, "Cr": 7.7, "C": 11.0, "O": 18.3, "Cl": 32.3}}, "structure": {"cell": {"a": 7.136, "b": 8.403, "c": 12.977, "beta": 95.41}, "sites": [["N", "4a", 0.0031, 0.0949, -0.0003], ["H", "4a", 0.0582, 0.1647, 0.9442], ["H", "4a", 0.0669, 0.1126, 0.4245], ["H", "4a", 0.2915, 0.3557, 0.7155], ["H", "4a", 0.2942, 0.3468, 0.2055], ["H", "4a", 0.4322, 0.2014, 0.5756], ["H", "4a", 0.4314, 0.2155, 0.0562], ["Cr", "4a", 0.0184, 0.4871, 0.8641], ["C", "4a", 0.0048, 0.0638, 0.4905], ["C", "4a", 0.3504, 0.4172, 0.6526], ["C", "4a", 0.3522, 0.4175, 0.1462], ["C", "4a", 0.428, 0.3299, 0.5774], ["C", "4a", 0.4298, 0.3436, 0.0643], ["O", "4a", 0.132, 0.3211, 0.8652], ["O", "4a", 0.1586, 0.3655, 0.3611], ["O", "4a", 0.4011, -0.0015, 0.9626], ["Cl", "4a", 0.3234, 0.0057, 0.2257]], "relaxed_in": "r²SCAN+rVV10", "starting_structure": "a measured one from the Crystallography Open Database"}, "ground_state": {"method": "r²SCAN+rVV10", "program": "our DFT code", "energy_above_hull_meV_per_atom": 337, "magnetic_order": "none"}, "run_times": {"this_property": ["Our DFT code, r²SCAN+rVV10 single point with Bader charges (34 atoms, 96 k-points): 29 s on 16 vCPUs (AMD EPYC)."]}}